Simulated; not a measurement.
{"formula": "La3PTe2", "space_group": "C2/m", "property": "plasma frequency and Fermi velocity", "method": {"name": "r²SCAN+rVV10", "program": "The DFT code and BoltzTraP2 26.3.1", "known_error": "In our tests on 28 metals, its plasma frequencies missed the measured ones by 13% in the median and were mostly too high, most of all in the magnets Fe and FeSn, at 1.7 and 2.6 times the measured."}, "notes": ["BoltzTraP2 interpolated the bands from 3312 irreducible k-points. The sums over the Fermi surface are at 300 K, without spin–orbit coupling. The plasma frequency is Drude's, unscreened. All electrons are taken to have one mean free path λ, which isn't calculated. Correlations that make electrons heavier are left out."], "structure": {"cell": {"a": 7.69, "b": 13.31, "c": 7.839, "beta": 109.09}, "sites": [["La", "4i", 0.2801, 0, 0.7794], ["La", "8j", 0.2479, 0.3233, 0.7751], ["P", "4g", 0, 0.3323, 0], ["Te", "2a", 0, 0, 0], ["Te", "2d", 0, 0.5, 0.5], ["Te", "4h", 0, 0.1597, 0.5]], "relaxed_in": "r²SCAN+rVV10", "starting_structure": "a calculated one from the Alexandria database"}, "values": {"plasma_frequency_eV": 3.23, "rms_fermi_velocity_1e5_m_per_s": 5.19, "resistivity_times_mean_free_path_1e-16_ohm_m2": 25.3, "lowest_plasma_frequency_eV": 2.73, "highest_plasma_frequency_eV": 3.46, "resistivity_times_mean_free_path_along_best_axis_1e-16_ohm_m2": 22.3, "resistivity_times_mean_free_path_along_worst_axis_1e-16_ohm_m2": 33.4}, "ground_state": {"method": "r²SCAN+rVV10", "program": "dft", "energy_above_hull_meV_per_atom": 0, "magnetic_order": "none"}, "notes_on_the_results": {"notes": ["The plasma frequency is 3.46 eV along a, 3.44 along b and 2.73 normal to the ab plane, with a root mean square of 3.23. On their own k-mesh, these sums have 0.47 states per eV and atom at the Fermi level.", "The resistivity times λ is 22.3 × 10⁻¹⁶ Ω m² along b, 22.8 at 2° from a and 33.4 at 2° from the normal to the ab plane, with a harmonic mean of 25.3."]}, "run_times": {"this_property": ["r²SCAN+rVV10 single point with band energies, 11 runs (12 atoms, 5×5×5 k-mesh): from 17 s (bands at 68 k-points) to 73 s (bands at 1,233 k-points) on 16 vCPUs (AMD EPYC), summing to 8.1 min.", "BoltzTraP2, band interpolation and Boltzmann transport, 4 runs (12 atoms, 6 bands): from 3 s (165 irreducible k-points) to 9 s (1,233 irreducible k-points) on 4 vCPUs (AMD EPYC), summing to 21 s.", "BoltzTraP2, band interpolation and Boltzmann transport (12 atoms, 6 bands, 3,312 irreducible k-points): 24 s on 32 vCPUs (AMD EPYC).", "Together these used 2.4 vCPU-hours."]}}